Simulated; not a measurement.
{"formula": "Na3V(AsO4)(CO3)", "space_group": "P2_1/m", "property": "magnetic ground state among collinear orders", "method": {"name": "r²SCAN+U (U = 1 eV on V)", "program": "dft", "known_error": "On oxides and halides with a U in our tests, it told rightly whether a magnet has a net moment or is an antiferromagnet in 158 of 184, missed measured ordered moments by 0.3 μB on average, and gave an order to 10 of 11 that really have none. Its competing phases and elements may have used any of our builds. Put on one zero, their energies agreed within 0.13 meV per atom in nine of ten, but about one magnetic run in fifty ended in another state."}, "notes": ["The moments are spins alone, and a site's is that within a sphere whose radius is about 0.4 of its atom's shortest bond.", "In our tests on oxides, the gap in r²SCAN with a U missed measured ones by 0.5 eV on average, and was about as often too wide as too narrow."], "caution": "Some of these results are doubtful; see the notes after them.", "structure": {"cell": {"a": 5.191, "b": 6.874, "c": 9.029, "beta": 91.08}, "sites": [["Na", "2e", 0.2273, 0.25, 0.0808], ["Na", "4f", 0.2518, 0.5062, 0.7375], ["V", "2e", 0.7787, 0.25, 0.662], ["C", "2e", 0.7139, 0.25, 0.9445], ["As", "2e", 0.2936, 0.25, 0.4133], ["O", "2e", 0.1558, 0.25, 0.5805], ["O", "2e", 0.5137, 0.25, 0.8566], ["O", "2e", 0.6183, 0.25, 0.441], ["O", "2e", 0.6913, 0.25, 0.0852], ["O", "2e", 0.9383, 0.25, 0.8846], ["O", "4f", 0.211, 0.0572, 0.3052]], "relaxed_in": "r²SCAN+U (U = 1 eV on V)", "starting_structure": "a calculated one from the Materials Project"}, "values": {"magnetic_order": "antiferromagnetic", "kind_of_order_is_decided_in_this_method": true, "net_moment_μB_per_formula_unit": 0.0, "site_moments_μB": {"V": [2.24, -2.24]}, "list_of_orders": [{"order": "the ground state's order (spins opposed in all of the V–V pairs at 5.09 Å, all at 5.19 Å and all at 7.34 Å)", "energy_meV_per_magnetic_atom": -2.6}, {"order": "spins opposed in all of the V–V pairs at 5.09 Å, all at 5.19 Å and none at 7.34 Å", "energy_meV_per_magnetic_atom": -2.6}, {"order": "spins opposed in half of the V–V pairs at 5.09 Å, all at 5.19 Å and half at 7.34 Å", "energy_meV_per_magnetic_atom": -2.4}, {"order": "spins opposed in all of the V–V pairs at 5.09 Å, none at 5.19 Å and all at 7.34 Å", "energy_meV_per_magnetic_atom": -1.4}, {"order": "parallel spins", "energy_meV_per_magnetic_atom": 0}]}, "ground_state": {"method": "r²SCAN+U", "program": "dft", "energy_above_hull_meV_per_atom": 57}, "notes_on_the_results": {"notes": ["By their coarse meshes of k-points, the list's energies can be several meV off.", "Spins are opposed in all of the V–V pairs at 5.09 Å and in all at 5.19 Å. The spins form alternating (1 0 −2) layers, 3.4 Å apart.", "This is the lowest state found from 11 collinear starts. The list's distances and energies, per V, are from rougher runs with fewer k-points, on the structure relaxed from parallel spins. With the full k-points, and relaxed only where that promised a gain, this state lies 2.6 meV per V below parallel spins. Relaxing this order promised next to no gain, so its structure is the one to which the parallel start relaxed. The list leaves out further states, from −1.4 up."]}}